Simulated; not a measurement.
{"formula": "CuInTeS", "space_group": "I2_12_12_1", "property": "surface energy and band edges", "of": {"face": "(0 1 1)", "termination": "half a plane of S, with Cu at 0.80 Å beneath it as cut"}, "method": {"name": "r²SCAN+rVV10 on a slab, with HSE06 for the band edges that are marked so", "program": "dft", "known_error": "In our tests on ten faces, ionisation energies were on average 0.4 eV off in HSE06 and 0.8 in r²SCAN, and up to 1.1 and 1.7 too low (MgO), and seven faces' affinities 0.3 and 0.4 eV off on average, and up to 0.9 and 1.2; the surface energy is untested."}, "notes": ["Those differ slightly, which adds to the error of any difference between the runs, and can by itself fail a check.", "The cut leaves half of one plane on each side, and a face that ends in a whole plane can have very different values.", "The cut breaks 5.2 Cu–Te (2.59 Å), 2.6 Cu–S (2.30 Å) and 2.6 In–S (2.55 Å) bonds per nm², for the two new faces together.", "The slab is bare and stoichiometric. A learned potential (PET-OMat) chose its cut and starting positions, from which r²SCAN+rVV10 relaxed it, with its middle held. A reconstruction may have been missed.", "The remaining notes are on the crystal's structure and ground state.", "The ground state's two gaps alone don't show whether spin–orbit coupling has inverted the bands.", "r²SCAN+rVV10 puts Cu's and Ag's filled d levels too high, so such a compound's gap is typically 0.6 to 1.1 eV too narrow, and can close."], "caution": "Some of these results are doubtful; see the notes after them.", "values": {"surface_energy_J_per_m2": 0.58, "ionisation_energy_eV": 5.12, "electron_affinity_eV": 4.9, "ionisation_energy_hse06_eV": 5.49, "electron_affinity_hse06_eV": 4.68, "gap_at_face_eV": 0.21, "tensile_surface_stress_averaged_over_directions_N_per_m": 0.0, "outer_atoms_move_out_from_slab_middle_A": {"S": -0.02}}, "structure": {"cell": {"a": 5.834, "b": 5.889, "c": 11.711}, "sites": [["Cu", "4c", 0, 0.25, 0.1512], ["In", "4c", 0, 0.25, 0.6344], ["Te", "4b", 0.25, 0.4557, 0], ["S", "4a", 0.2295, 0, 0.25]], "relaxed_in": "r²SCAN+rVV10", "starting_structure": "a calculated one, made by putting other elements into a structure from the Materials Project or the Crystallography Open Database and relaxing it with the learned potential PET-OMat", "slab": {"atoms": 64, "thickness_A": 21.0, "surface_cell": {"a": 5.83, "b": 13.11, "gamma": 90.0}}}, "ground_state": {"method": "r²SCAN+rVV10", "program": "dft", "energy_above_hull_meV_per_atom": 47, "magnetic_order": "none"}, "notes_on_the_results": {"notes": ["Relaxing moves Cu atoms by up to 1.2 Å, so the values are of a face that has rearranged, and may no longer end as it was cut.", "The values leave out spin–orbit coupling, which takes the crystal's gap from 0.21 to 0.12 eV, and can move both band edges. If it inverts the bands, the real face may have states that cross the gap.", "Another cut of this face gives 0.49 J/m², as the mean of its two sides."]}, "run_times": {"this_property": ["The learned potential PET-OMat, first guess at the structure, which DFT may not use (8 atoms): 8 s on 4 vCPUs (AMD EPYC).", "The learned potential PET-OMat, screening and relaxations of candidate slabs, 3 runs (at most 128 atoms): from 62 s (1 face) to 5.8 min (14 faces) on 16 vCPUs (AMD EPYC), summing to 8.2 min.", "r²SCAN+rVV10 single point, 13 runs: from 12 s (24 atoms, 9 k-points, cell with vacuum) to 1.8 min (32 atoms, 100 k-points, cell with vacuum) on 16 vCPUs (AMD EPYC), summing to 8.5 min.", "r²SCAN+rVV10 single point (8 atoms, 150 k-points): 28 s on 4 vCPUs (AMD EPYC).", "r²SCAN+rVV10 single point, 7 runs: from 16 s (8 atoms, 140 k-points) to 3.8 min (48 atoms, 15 k-points, cell with vacuum) on 4 vCPUs, summing to 9.1 min.", "r²SCAN+rVV10 single point (48 atoms, 15 k-points, cell with vacuum): 1.7 min on 16 vCPUs (Intel Xeon).", "r²SCAN+rVV10 relaxation in a fixed cell, 2 runs (cell with vacuum, 6 steps): 34 s (24 atoms, 16 k-points) and 81 s (48 atoms, 8 k-points) on 16 vCPUs (AMD EPYC).", "r²SCAN+rVV10 relaxation in a fixed cell (48 atoms, 8 k-points, cell with vacuum, 7 steps): 6 s on one H100 GPU.", "r²SCAN+rVV10 relaxation in a fixed cell (24 atoms, 16 k-points, cell with vacuum, 5 steps): 3.0 min on 4 vCPUs (Intel Xeon Platinum 8488C).", "r²SCAN+rVV10 relaxation in a fixed cell, 4 runs (cell with vacuum): from 49 s (32 atoms, 16 k-points, 6 steps) to 95 s (64 atoms, 8 k-points, 7 steps) on 16 vCPUs (AMD EPYC), summing to 4.7 min.", "r²SCAN+rVV10 single point with band energies, 4 runs (cell with vacuum): from 63 s (32 atoms, 20 k-points, bands at 29 k-points) to 2.8 min (64 atoms, 15 k-points, bands at 18 k-points) on 16 vCPUs (AMD EPYC), summing to 7.8 min.", "r²SCAN+rVV10 single point with band energies, 2 runs (8 atoms, bands at 1 k-point): 9 s (75 k-points) and 13 s (5×5×5 k-mesh) on 4 vCPUs (AMD EPYC).", "HSE06 single point (8 atoms, 75 k-points): 14 s on 16 vCPUs (AMD EPYC).", "HSE06 single point (8 atoms, 75 k-points): 46 s on 16 vCPUs (AMD EPYC).", "HSE06 single point with band energies (8 atoms, 75 k-points, bands at 4 k-points): 24 s on 16 vCPUs (AMD EPYC).", "HSE06 single point, 4 runs (cell with vacuum): from 66 s (24 atoms, 9 k-points) to 4.2 min (48 atoms, 6 k-points) on 16 vCPUs (AMD EPYC), summing to 9.8 min.", "Together these used 13 vCPU-hours and 6 s of an H100.", "These runs were for 5 cuts of its faces together."]}}